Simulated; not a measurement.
{"material": "amorphous C₈₄H₁₆ at 2.665 g/cm³", "nominal_atomic_percent": {"C": 84.0, "H": 16.0}, "how_its_cells_were_made": "Learned potentials (NEPs) cooled 6 melts of about 112 atoms (starting temperature 4000 K) at 35 to 140 K/ps, at the stated density. Of several coolings of each, the amorphous one of lowest energy was annealed by the learned potential PET-MAD. The amorphous ones were 4 from NEP89. VASP, in r²SCAN+rVV10 without spin, then relaxed each glass's atoms at 0 K. Springs hindered gas molecules from forming while it was hot. The density is an input. So fast a quench leaves far more dangling bonds than a real film has, and the composition may really crystallise or unmix.", "cells": 4, "density": {"method": "It's an input.", "g_per_cm3": 2.67}, "pressure": {"method": "The static pressure at that density, in r²SCAN+rVV10 by our DFT code.", "known_error": "It was within 1.5 GPa of VASP's in 19 films. It depends on the quench, and isn't a prediction of a deposited film's stress.", "caution": "Some of these results are doubtful; see the notes after them.", "gpa": 15.1, "notes_on_the_results": {"caution": ["At this density the quenched network is strongly compressed, so the values below aren't those of a film that is free of stress."]}}, "thermal_conductivity": {"method": "Calculated by the harmonic theory of Allen and Feldman, in r²SCAN+rVV10 without spin, by our plane-wave PAW DFT code. That relaxed each cell's atoms again at its volume, to 0.003 eV/Å, and found its force constants by perturbation theory, at 500 eV and the k-point (¼, ¼, ¼). They were interpolated to 4×4×4 wavevectors. The long-ranged forces of the Born charges are left out in every cell, where the filled and empty levels at that k-point, which may be a defect's, lie within 0.5 eV, and the levels there are smeared by 0.05 eV. A mode's diffusivity sums its couplings to the others by the heat flux, and we gave that sum's delta function a Gaussian's standard deviation of 2.8 to 2.9 meV, which is four spacings of the lower half of the modes. The modes have Bose–Einstein statistics, and the structure is frozen at every temperature. Anharmonicity, the long free paths of sound waves, any electrons' heat and a film's interfaces are left out.", "known_error": "It failed its check, and can read far too low. For 17 films of silicon nitride, silicon and carbon at room temperature, it gave a median 0.7 of the measured value, and 0.4 to 1.0 for eight in ten. It told them apart no better than one constant does. Hydrogenated silicon came out at a third of the measured value, and a bulk diamond-like carbon at under a tenth. Three carbon films read 0.8 to 1.5 at room temperature, and 0.4 to 0.9 at 100 K.", "numerical_tests": "In tests on ten networks' cells, more k-points moved the value at 300 K by 1% or less, and the Born charges' forces by up to 3%. Twice the atoms raised silicon's by 11%. VASP's force constants, with our own sum, agreed within about 1% in one cell.", "cautions": ["Some of these results are doubtful; see the notes after them."], "at_300_k_w_per_m_k": 1.82, "its_standard_error_over_the_cells": 0.05, "by_cell_at_300_k_w_per_m_k": {"1": 1.76, "2": 1.81, "3": 1.75, "4": 1.97}, "thermal_diffusivity_at_300_k_mm2_per_s": 0.929, "by_temperature_w_per_m_k": {"100 K": 0.429, "150 K": 0.803, "200 K": 1.18, "250 K": 1.52, "300 K": 1.82, "400 K": 2.28, "500 K": 2.59, "600 K": 2.8}, "notes_on_the_results": {"cautions": ["In cells 2 and 4, halving or doubling the Gaussian changes the value at 300 K by 12 to 13%.", "In every cell, halving or doubling the Gaussian changes the value at 100 K by 29 to 40%."]}}, "minimum_thermal_conductivity": {"method": "Cahill and Pohl's formula, for comparison, with the speeds of sound from Voigt's averages of VASP's r²SCAN+rVV10 elastic constants. For those a learned potential proposed how the ions follow a strain.", "known_error": "For 17 films, the value at 300 K was a median 0.75 of the measured one, and 0.55 to 1.5 for eight in ten. It told them apart no better than one constant does.", "longitudinal_and_transverse_speeds_km_per_s": [14.0, 8.17], "at_300_k_w_per_m_k": 1.9, "at_high_temperature_w_per_m_k": 4.9}, "thermodynamics": {"method": "Our harmonic sums over the same r²SCAN+rVV10 modes of our DFT code, at constant volume.", "known_error": "They weren't checked against measurements. They leave out anharmonicity, expansion, the glass transition and the configurational entropy.", "heat_capacity_j_per_g_k": {"100 K": 0.0904, "150 K": 0.223, "200 K": 0.385, "250 K": 0.56, "300 K": 0.736, "400 K": 1.06, "500 K": 1.33, "600 K": 1.53}, "vibrational_entropy_at_300_k_j_per_k_and_mole_of_atoms": 4.11, "zero_point_energy_mev_per_atom": 195.0}, "vibrations": {"method": "Our sums over the same harmonic r²SCAN+rVV10 modes and Allen–Feldman diffusivities of our DFT code, with the cells pooled. A participation ratio is 1 where all atoms share a mode's energy equally.", "known_error": "They weren't checked against measurements. In four cells of various glasses, VASP's wavenumbers agreed within about 5 cm⁻¹ (root mean square). So small a cell describes the lowest band poorly, and overstates a localised mode's participation ratio.", "columns": ["per cent of the modes", "their mean diffusivity in mm²/s", "per cent of the conductivity at 300 K", "their mean participation ratio at Γ"], "by_wavenumber_per_cm": {"0 to 200": [1.4, 3.221, 15.3, 0.38], "200 to 400": [8.5, 1.203, 30.6, 0.4], "400 to 600": [13.0, 0.902, 26.3, 0.45], "600 to 800": [15.4, 0.742, 17.3, 0.47], "800 to 1000": [13.0, 0.576, 7.0, 0.38], "1000 to 1200": [14.4, 0.343, 2.6, 0.34], "1200 to 1400": [16.8, 0.149, 0.7, 0.25], "1400 to 1600": [9.3, 0.053, 0.1, 0.12], "1600 to 1800": [2.9, 0.015, 0.0, 0.04], "2000 to 2200": [0.1, 0.001, 0.0, 0.02], "2800 to 3000": [0.6, 0.0, 0.0, 0.01], "3000 to 3200": [2.9, 0.001, 0.0, 0.01], "3200 to 3400": [1.7, 0.0, 0.0, 0.01], "3400 to 3600": [0.1, 0.0, 0.0, 0.01]}}, "notes_on_the_results": {"remarks": ["2 of the 6 melts ended with crystallites or stacked layers, and are left out."]}, "run_times": ["r²SCAN+rVV10 relaxation, perturbation theory and Allen–Feldman sums in our DFT code, 4 runs (112 to 113 atoms): 315 to 370 s each on 16 vCPUs (AMD EPYC)."]}